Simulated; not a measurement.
{"formula": "La4Ni3O10", "space_group": "I4/mmm", "property": "shifts of the vibrations at Γ with pressure", "method": {"name": "harmonic modes at Γ, from force constants by displacements in r²SCAN+U, in cells with 2% less and more volume, with the shape and atoms relaxed, in the same magnetic order", "program": "The DFT code, with our own scripts for the modes and their slopes", "known_error": "In our only test on a metal, Sb, the slope was nearly twice the measured one, while in 14 insulators without moments, half of 62 measured slopes, all under 10 cm⁻¹ per GPa, were met within 0.4."}, "notes": ["A Grüneisen parameter is −d ln ν/d ln V, and a slope is that times the frequency over the bulk modulus, both at zero pressure and 0 K.", "In our tests, two codes' Grüneisen parameters differed by up to 0.15 for lines above 170 cm⁻¹, and mostly by up to 0.4 for those from 90 to 150, and none under 90 was compared. For a line near 90 cm⁻¹ that pressure softens fast, they were −5.9 and −4.4.", "The k-points can move a metal's low modes far: in our tests a denser mesh raised one by half in one metal, and made a large imaginary one real in another.", "Wavevectors q are in the reciprocal axes of the conventional cell.", "The remaining notes are on the crystal's structure and ground state.", "A measured crystal that otherwise matches it is reported with a distortion to a lower symmetry, which the calculated one lacks.", "A real form can lie above another if it is made at high pressure or temperature. DFT can also misrank two forms, as r²SCAN puts rutile above anatase, and hcp Co above bcc.", "r²SCAN+U can choose the wrong magnetic order, or give one to a crystal that really has none."], "caution": "Some of these results are doubtful; see the notes after them.", "structure": {"cell": {"a": 3.846, "c": 27.94}, "sites": [["La", "4e", 0, 0, 0.3017], ["La", "4e", 0, 0, 0.433], ["Ni", "2a", 0, 0, 0], ["Ni", "4e", 0, 0, 0.1397], ["O", "4c", 0, 0.5, 0], ["O", "4e", 0, 0, 0.0682], ["O", "4e", 0, 0, 0.2165], ["O", "8g", 0, 0.5, 0.1392]], "relaxed_in": "r²SCAN+U (U = 2.4 eV on Ni)", "starting_structure": "a calculated one from the Materials Project"}, "values": {"highest_mode_slope_cm-1_per_GPa": 7.1, "highest_mode_gruneisen_parameter": 1.94, "least_gruneisen_parameter_of_modes_from_50_cm-1": 0.93, "modes": [{"frequency_cm-1": 59, "symmetry": "Eg", "allowed_in": "Raman", "gruneisen_parameter": 8.4, "slope_cm-1_per_GPa": 2.8, "kinetic_energy_and_motion": "La 97%"}, {"frequency_cm-1": 60, "symmetry": "Eu", "allowed_in": "infrared", "gruneisen_parameter": 6.2, "slope_cm-1_per_GPa": 2.1, "kinetic_energy_and_motion": "La 92%"}, {"frequency_cm-1": 73, "symmetry": "Eg", "allowed_in": "Raman", "gruneisen_parameter": 4.0, "slope_cm-1_per_GPa": 1.6, "kinetic_energy_and_motion": "La 80%"}, {"frequency_cm-1": 119, "symmetry": "Eu", "allowed_in": "infrared", "gruneisen_parameter": 5.4, "slope_cm-1_per_GPa": 3.6, "kinetic_energy_and_motion": "O 43%, Ni 28%, La 28%"}, {"frequency_cm-1": 122, "symmetry": "A2u", "allowed_in": "infrared", "gruneisen_parameter": 3.4, "slope_cm-1_per_GPa": 2.3, "kinetic_energy_and_motion": "La 84%"}, {"frequency_cm-1": 145, "symmetry": "A1g", "allowed_in": "Raman", "gruneisen_parameter": 1.7, "slope_cm-1_per_GPa": 1.4, "kinetic_energy_and_motion": "La 76%"}, {"frequency_cm-1": 147, "symmetry": "Eg", "allowed_in": "Raman", "gruneisen_parameter": 3.2, "slope_cm-1_per_GPa": 2.6, "kinetic_energy_and_motion": "O 47%, Ni 37%, La 16%"}, {"frequency_cm-1": 150, "symmetry": "Eu", "allowed_in": "infrared", "gruneisen_parameter": 3.4, "slope_cm-1_per_GPa": 2.9, "kinetic_energy_and_motion": "O 66%, Ni 23%"}, {"frequency_cm-1": 157, "symmetry": "A2u", "allowed_in": "infrared", "gruneisen_parameter": 2.5, "slope_cm-1_per_GPa": 2.2, "kinetic_energy_and_motion": "Ni 40%, La 38%, O 22%"}, {"frequency_cm-1": 186, "symmetry": "A1g", "allowed_in": "Raman", "gruneisen_parameter": 2.06, "slope_cm-1_per_GPa": 2.2, "kinetic_energy_and_motion": "La 64%, Ni 25%"}, {"frequency_cm-1": 205, "symmetry": "A1g", "allowed_in": "Raman", "gruneisen_parameter": 1.62, "slope_cm-1_per_GPa": 1.9, "kinetic_energy_and_motion": "La 52%, Ni 46%"}, {"frequency_cm-1": 211, "symmetry": "Eu", "allowed_in": "infrared", "gruneisen_parameter": 1.71, "slope_cm-1_per_GPa": 2.0, "kinetic_energy_and_motion": "O 69%, Ni 26%"}, {"frequency_cm-1": 213, "symmetry": "Eg", "allowed_in": "Raman", "gruneisen_parameter": 2.18, "slope_cm-1_per_GPa": 2.6, "kinetic_energy_and_motion": "O 97%"}, {"frequency_cm-1": 227, "symmetry": "Eu", "allowed_in": "infrared", "gruneisen_parameter": 2.17, "slope_cm-1_per_GPa": 2.8, "kinetic_energy_and_motion": "O 93%"}, {"frequency_cm-1": 239, "symmetry": "B2u", "allowed_in": "neither Raman nor infrared", "gruneisen_parameter": 1.78, "slope_cm-1_per_GPa": 2.4, "kinetic_energy_and_motion": "O 100%"}, {"frequency_cm-1": 241, "symmetry": "A2u", "allowed_in": "infrared", "gruneisen_parameter": 2.08, "slope_cm-1_per_GPa": 2.8, "kinetic_energy_and_motion": "Ni 75%, O 22%"}, {"frequency_cm-1": 258, "symmetry": "B1g", "allowed_in": "Raman", "gruneisen_parameter": 1.75, "slope_cm-1_per_GPa": 2.5, "kinetic_energy_and_motion": "O 100%"}, {"frequency_cm-1": 258, "symmetry": "Eg", "allowed_in": "Raman", "gruneisen_parameter": 1.16, "slope_cm-1_per_GPa": 1.7, "kinetic_energy_and_motion": "O 84%"}, {"frequency_cm-1": 274, "symmetry": "B2u", "allowed_in": "neither Raman nor infrared", "gruneisen_parameter": 1.68, "slope_cm-1_per_GPa": 2.6, "kinetic_energy_and_motion": "O 100%"}, {"frequency_cm-1": 293, "symmetry": "A2u", "allowed_in": "infrared", "gruneisen_parameter": 1.98, "slope_cm-1_per_GPa": 3.3, "kinetic_energy_and_motion": "O 67%, Ni 23%"}, {"frequency_cm-1": 322, "symmetry": "Eu", "allowed_in": "infrared", "gruneisen_parameter": 0.93, "slope_cm-1_per_GPa": 1.7, "kinetic_energy_and_motion": "O 57%, Ni 43%"}, {"frequency_cm-1": 332, "symmetry": "Eg", "allowed_in": "Raman", "gruneisen_parameter": 1.19, "slope_cm-1_per_GPa": 2.2, "kinetic_energy_and_motion": "O 75%, Ni 25%"}, {"frequency_cm-1": 334, "symmetry": "Eu", "allowed_in": "infrared", "gruneisen_parameter": 1.22, "slope_cm-1_per_GPa": 2.3, "kinetic_energy_and_motion": "O 76%, Ni 24%"}, {"frequency_cm-1": 387, "symmetry": "A1g", "allowed_in": "Raman", "gruneisen_parameter": 1.65, "slope_cm-1_per_GPa": 3.6, "kinetic_energy_and_motion": "O 90%"}, {"frequency_cm-1": 404, "symmetry": "A2u", "allowed_in": "infrared", "gruneisen_parameter": 1.25, "slope_cm-1_per_GPa": 2.8, "kinetic_energy_and_motion": "O 72%, Ni 26%"}, {"frequency_cm-1": 452, "symmetry": "A1g", "allowed_in": "Raman", "gruneisen_parameter": 1.57, "slope_cm-1_per_GPa": 4.0, "kinetic_energy_and_motion": "O 90%; stretches Ni–O"}, {"frequency_cm-1": 462, "symmetry": "A2u", "allowed_in": "infrared", "gruneisen_parameter": 1.5, "slope_cm-1_per_GPa": 3.9, "kinetic_energy_and_motion": "O 98%"}, {"frequency_cm-1": 498, "symmetry": "A1g", "allowed_in": "Raman", "gruneisen_parameter": 1.76, "slope_cm-1_per_GPa": 4.9, "kinetic_energy_and_motion": "O 99%; stretches Ni–O"}, {"frequency_cm-1": 586, "symmetry": "A2u", "allowed_in": "infrared", "gruneisen_parameter": 1.76, "slope_cm-1_per_GPa": 5.8, "kinetic_energy_and_motion": "O 87%; stretches Ni–O"}, {"frequency_cm-1": 626, "symmetry": "Eu", "allowed_in": "infrared", "gruneisen_parameter": 1.9, "slope_cm-1_per_GPa": 6.7, "kinetic_energy_and_motion": "O 87%; stretches Ni–O"}, {"frequency_cm-1": 651, "symmetry": "Eg", "allowed_in": "Raman", "gruneisen_parameter": 1.94, "slope_cm-1_per_GPa": 7.1, "kinetic_energy_and_motion": "O 86%; stretches Ni–O"}, {"frequency_cm-1": 651, "symmetry": "Eu", "allowed_in": "infrared", "gruneisen_parameter": 1.94, "slope_cm-1_per_GPa": 7.1, "kinetic_energy_and_motion": "O 86%; stretches Ni–O"}], "bulk_modulus_GPa": 177, "percent_change_of_axes_for_1_percent_of_volume": {"a": 0.34, "c": 0.33}}, "measured": ["Measured on La4Ni3O10 (monoclinic trilayer Ruddlesden-Popper, P21/c): bulk modulus 188 GPa (powder, 300 K, high-pressure synchrotron XRD)."], "ground_state": {"method": "r²SCAN+U", "program": "dft", "energy_above_hull_meV_per_atom": 12, "magnetic_order": "ferromagnetic", "kind_of_order_is_decided_in_this_method": false}, "notes_on_the_results": {"notes": ["If it's really a metal, free electrons largely hide the infrared lines.", "Its harmonic spectrum, by frozen waves, has a mode of 151i cm⁻¹ at q = (1/2, 1/2, 1/2), so the crystal may distort at 0 K, and all of this is for the undistorted structure. r²SCAN can invent an imaginary mode in a magnetic metal: in our test it gave a stable ferromagnet (hcp Co) a large one, in two programs.", "The remaining notes are on the crystal's structure and ground state.", "The crystal lies 12 meV per atom above another structure of this formula, a measured one (COD 1521522) in space group Cmce.", "The magnetic order is undecided, since the lowest states are too close to rank with confidence.", "The Ni ions lie on a symmetry axis and, by a rough count from the net moment, may have their d level partly filled, and no run started from a Jahn–Teller distortion that alternates from ion to ion. So r²SCAN+U could have missed a gap that needs such a distortion, or an order of the orbitals or charges.", "The crystal comes out as a metal with its U, which suits insulators: a U favours moments, and an order of charges or orbitals that would open a gap can be missed."]}, "run_times": {"this_property": ["r²SCAN+U relaxation in a fixed cell, 5 runs (17 atoms, 484 k-points, spin-polarised): from 28 s (2 steps) to 63 s (6 steps) on 16 vCPUs (AMD EPYC), summing to 3.9 min.", "r²SCAN+U finite-difference Γ-point phonons with their ground state, 3 runs (17 atoms, 484 k-points, spin-polarised): 24 to 32 min each on 16 vCPUs (AMD EPYC), summing to 85 min.", "Together these used 24 vCPU-hours."]}}